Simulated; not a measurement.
{"formula": "MoFe2Rh5", "space_group": "I4/mmm", "property": "magnetic ground state among collinear orders", "method": {"name": "r²SCAN", "program": "dft", "known_error": "On metals of V to Ni other than oxides and halides in our tests, it told rightly whether a magnet has a net moment or is an antiferromagnet in 82 of 96, made strong magnets' net moments 14% too large on average, and gave moments to 13 of 22 that have no magnetic order. Its competing phases and elements may have used any of our builds. Put on one zero, their energies agreed within 0.13 meV per atom in nine of ten, but about one magnetic run in fifty ended in another state."}, "notes": ["The moments are spins alone, and a site's is that within a sphere whose radius is about 0.4 of its atom's shortest bond.", "A label such as Rh2 counts that element's sites, in the structure's order.", "r²SCAN puts the magnetic metals Cr, Fe and Co too low in energy beside many of their compounds, so one that has been made can seem unstable, most of all where that element is among its competing phases.", "Plain r²SCAN's moments in the antiferromagnetic metals that we tested were about right where the measured ones are large, but 1 to 2 μB too high where those are about 2 μB or less. Plain r²SCAN also gives moments, small or large, to many metals that have no magnetic order."], "caution": "Some of these results are doubtful; see the notes after them.", "structure": {"cell": {"a": 3.87, "c": 14.517}, "sites": [["Mo", "2a", 0, 0, 0], ["Fe", "4e", 0, 0, 0.2523], ["Rh", "2b", 0, 0, 0.5], ["Rh", "8g", 0, 0.5, 0.129]], "relaxed_in": "r²SCAN", "starting_structure": "a calculated one from the Alexandria database"}, "values": {"magnetic_order": "antiferromagnetic", "kind_of_order_is_decided_in_this_method": true, "net_moment_μB_per_formula_unit": 0.0, "site_moments_μB": {"Fe": [3.26, -3.26], "Rh2": [0.05, -0.05]}, "list_of_orders": [{"order": "the ground state's order (spins opposed in all of the Fe–Fe pairs at 2.73 Å, none at 3.85 Å and all at 7.33 Å)", "energy_meV_per_magnetic_atom": -23}, {"order": "spins opposed in all of the Fe–Fe pairs at 2.73 Å, none at 3.85 Å and none at 7.33 Å", "energy_meV_per_magnetic_atom": -12.1}, {"order": "spins opposed in none of the Fe–Fe pairs at 2.73 Å, none at 3.85 Å and all at 7.33 Å", "energy_meV_per_magnetic_atom": -9.1}, {"order": "parallel spins", "energy_meV_per_magnetic_atom": 0}]}, "ground_state": {"method": "r²SCAN", "program": "dft", "energy_above_hull_meV_per_atom": 77}, "notes_on_the_results": {"notes": ["By their coarse meshes of k-points, the list's energies can be several meV off.", "Spins are opposed in all of the Fe–Fe pairs at 2.74 Å and in none at 3.87 Å. The spins form alternating (101) layers, 1.9 Å apart.", "This is the lowest state found from ten collinear starts. The list's distances and energies, per Fe, are from rougher runs with fewer k-points, on the structure relaxed from parallel spins. With the two compared states relaxed and with the full k-points, this state lies 46 meV per Fe below parallel spins. The list leaves out further states, from +14.2 up.", "This order ends lower than in the list, after a relaxation that strains the crystal by up to 1.2%."]}}